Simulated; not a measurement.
{"formula": "Li4NdHo3Se8", "space_group": "R-3m", "property": "effective masses", "method": {"name": "r²SCAN without spin–orbit coupling or phonons, as the bare bands' conductivity masses, averaged over each edge's carriers at 300 K", "program": "Our DFT code and BoltzTraP2 26.3.1", "known_error": "We have no test with 4f electrons in the core, and in our tests against HSE06 with spin–orbit coupling, r²SCAN's mean masses were 8% off for the electrons of 12 semiconductors and 13% off for the holes of nine, which were mostly too light."}, "notes": ["A carrier's mass is the harmonic mean over directions.", "The distance to the next band is the least at one k-point, among the states within 0.1 eV of the edge.", "Real 4f levels, which are left out, can lie within the gap, and then take the place of a band edge.", "The calculated cell is nearly 4 copies of a smaller one. That folds the bands, so the next band can be the same one, brought from another wavevector.", "The remaining notes are on the crystal's structure and ground state.", "Nd and Ho are calculated as trivalent, with their 4f electrons held in the core, so those moments and levels are left out. Their PAW files are pslibrary's, regenerated with an added f projector that was set by agreement with VASP.", "The gap in r²SCAN is typically 20 to 30% too narrow, by our tests."], "values": {"electron_mass_mₑ": 0.49, "electron_masses_by_direction_mₑ": {"in the ab plane": 0.45, "along c": 0.61}, "electron_density_of_states_mass_mₑ": 0.92, "effective_density_of_conduction_states_at_300_K_per_cm3": 2.2e+19, "distance_to_the_next_conduction_band_eV": 0.0, "hole_mass_mₑ": 0.77, "hole_masses_by_direction_mₑ": {"in the ab plane": 1.9, "along c": 0.35}, "hole_density_of_states_mass_mₑ": 2.1, "effective_density_of_valence_states_at_300_K_per_cm3": 7.6e+19, "distance_to_the_next_valence_band_eV": 0.04}, "structure": {"cell": {"a": 8.156, "c": 19.488}, "sites": [["Li", "3a", 0, 0, 0], ["Li", "9e", 0.5, 0, 0], ["Nd", "3b", 0, 0, 0.5], ["Ho", "9d", 0.5, 0, 0.5], ["Se", "6c", 0, 0, 0.2496], ["Se", "18h", 0.1623, 0.8377, 0.0823]], "relaxed_in": "r²SCAN", "starting_structure": "a calculated one from the Alexandria database"}, "ground_state": {"method": "r²SCAN", "program": "our DFT code", "energy_above_hull_meV_per_atom": 5, "magnetic_order_without_4f_moments": "none"}, "notes_on_the_results": {"notes": ["Two bands meet at the conduction bottom, to within 5 meV."]}, "run_times": {"this_property": ["Our DFT code, r²SCAN single point with band energies, 2 runs (16 atoms, 3×3×3 k-mesh): 14 s (bands at 1 k-point) and 21 s (bands at 19 k-points) on 4 vCPUs (Intel Xeon).", "Our DFT code, r²SCAN single point with band energies, 5 runs (16 atoms, 3×3×3 k-mesh): from 19 s (bands at 254 k-points) to 45 s (bands at 320 k-points) on 16 vCPUs (Intel Xeon), summing to 2.7 min.", "BoltzTraP2, band interpolation and Boltzmann transport (16 atoms, 6 bands, 609 irreducible k-points): 12 s on 4 vCPUs (Intel Xeon).", "Together these used 46 vCPU-minutes."]}}